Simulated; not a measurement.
{"formula": "Nb2TeO8", "space_group": "C2/m", "property": "electric field gradients and quadrupole couplings", "method": {"name": "r²SCAN", "program": "dft", "known_error": "In our tests on 74 crystals, 83 quadrupole couplings of various elements lay typically 10% from the measured ones, and within 25% four times in five, though small ones can be far off."}, "notes": ["The gradients are for atoms at rest. Vzz is the tensor's principal value of largest size. A coupling is the size of eQVzz/h, for the isotope's tabulated quadrupole moment Q (Stone, IAEA, INDC(NDS)-0833, 2021). A site's number counts its element's sites in the structure's order.", "Spin–orbit coupling is left out, which can move the gradients at and beside Te. In our tests it moved some heavy elements' by next to nothing, and Bi's in Bi₂Se₃ by over half.", "The remaining notes are on the crystal's structure and ground state.", "The gap in r²SCAN is typically 20 to 30% too narrow, by our tests."], "structure": {"cell": {"a": 9.078, "b": 6.009, "c": 5.755, "beta": 96.58}, "sites": [["Nb", "4i", 0.3725, 0, 0.3023], ["Te", "2a", 0, 0, 0], ["O", "4i", 0.1589, 0, 0.2449], ["O", "4i", 0.3928, 0, 0.6188], ["O", "8j", 0.1013, 0.2223, 0.8427]], "relaxed_in": "r²SCAN", "starting_structure": "a calculated one from the Alexandria database"}, "values": {"sites": {"Nb": {"Vzz_1e21_V_per_m2": 4.28, "asymmetry": 0.65, "Vzz_axis": "at 45° to its shortest bond (to O)", "isotope": "93Nb", "quadrupole_coupling_size_MHz": 33.1, "highest_NQR_line_MHz": 5.33}, "Te": {"Vzz_1e21_V_per_m2": -5.73, "asymmetry": 0.5}, "O1": {"Vzz_1e21_V_per_m2": 11.6, "asymmetry": 0.06, "isotope": "17O", "quadrupole_coupling_size_MHz": 7.15, "highest_NQR_line_MHz": 2.14}, "O2": {"Vzz_1e21_V_per_m2": -1.85, "asymmetry": 0.67, "isotope": "17O", "quadrupole_coupling_size_MHz": 1.15, "highest_NQR_line_MHz": 0.32}, "O3": {"Vzz_1e21_V_per_m2": 11.5, "asymmetry": 0.11, "isotope": "17O", "quadrupole_coupling_size_MHz": 7.15, "highest_NQR_line_MHz": 2.14}}}, "ground_state": {"method": "r²SCAN", "program": "dft", "energy_above_hull_meV_per_atom": 65, "magnetic_order": "none"}, "notes_on_the_results": {"notes": ["By Löwdin's projections, Nb's d orbitals hold 3.03 electrons, and dxy + dx²−y² − (dxz + dyz)/2 − dz² is +0.03, with z along the axis of Vzz. These counts move charge from anions to cations, so they compare only between sites with like neighbours, and to about 0.03 electron. A positive imbalance makes Vzz more positive, but uneven p orbitals, which aren't counted, often outweigh it."]}, "run_times": {"this_property": ["r²SCAN single point with electric field gradients (11 atoms, 240 k-points): 14 s on 4 vCPUs (AMD EPYC).", "r²SCAN single point (11 atoms, 240 k-points): 15 s on 4 vCPUs (AMD EPYC).", "Together these used 1.9 vCPU-minutes."]}}